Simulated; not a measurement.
{"formula": "BiSbTeSe2", "space_group": "R3m", "property": "the electronic and static permittivities, Born charges and optical vibrations at Γ", "method": {"name": "the dielectric response, starting from the crystal as relaxed in revPBE", "program": "our DFT code", "run_in": "revPBE", "as_run": ["Our DFT code calculated the response to a field and the vibrations at Γ by perturbation theory in revPBE, for the relaxed crystal. The k-mesh may be coarse for the vibrations. It wasn't refined further, since a small error in their forces would change the static permittivity by under 4%."], "by_quantity": ["birefringence: revPBE, of the electrons alone, at long wavelengths; in size", "refractive index: revPBE, of the electrons alone, at long wavelengths"], "in_general": "Perturbation theory gives the electronic permittivity and, except in most magnets, the Born charges. Where it can't take the ground state's functional, another stands in. Harmonic vibrations give the ions' part. Against measurements, r²SCAN's electronic permittivity was typically 5% off (HSE06's 2%), at worst 31% high or 66% low, and the top frequency 3%. Across 120 crystals, r²SCAN's static permittivity was typically 4% off below 20, and 21% above. Our DFT code gives the electrons' response and force constants. A repeat uses VASP. Our own scripts take slopes where runs give only forces or Berry phases, impose symmetry and sum rules, find the modes, and apply Gonze and Lee's formulas.", "caveats": ["The real crystal has Bi and Sb mixed on one site, and Te and Se on another. This is an ordered model of it, with one element in each plane."]}, "notes": ["Our DFT code calculated the response to a field and the vibrations at Γ by perturbation theory in revPBE, for the relaxed crystal. The k-mesh may be coarse for the vibrations. It wasn't refined further, since a small error in their forces would change the static permittivity by under 4%."], "caution": "Some of these results are doubtful; see the notes after them.", "structure": {"cell": {"a": 4.244, "c": 38.774}, "sites": [["Bi", "3a", 0, 0, 0], ["Sb", "3a", 0, 0, 0.2356], ["Te", "3a", 0, 0, 0.8571], ["Se", "3a", 0, 0, 0.3732], ["Se", "3a", 0, 0, 0.6163]], "relaxed_in": "revPBE", "starting_structure": "a calculated one, made by putting other elements into a structure from the Materials Project or the Crystallography Open Database and relaxing it with the learned potential PET-OMat"}, "values": {"electronic_permittivity": 12.98, "static_permittivity": 54.4, "refractive_index": 3.603, "birefringence": 2.331, "lowest_optical_vibration_at_Γ_in_cm⁻¹": 37, "highest_vibration_at_Γ_without_the_longitudinal_shift_in_cm⁻¹": 177, "highest_vibration_at_Γ_with_the_longitudinal_shift_in_cm⁻¹": 178}, "notes_on_the_results": {"notes": ["Electronic permittivity ε∞, with the ions held: 17.71 in the plane of a and b and 3.52 along c, with a mean of 12.98. Well below the gap and above the vibrations, the mean gives a refractive index of 3.603, and the birefringence is 2.331, with the lower index for a field along c. In revPBE, whose gaps are usually too narrow, the least direct gap is only 1.17 eV, and spin–orbit coupling is left out, so the index and the figures that follow from it may be far off.", "Born charges in e, as means over directions: Bi +4.84 (principal values +0.81, +6.86 and +6.86), Sb +4.36 (principal values +0.66, +6.22 and +6.22), Te −2.29 (principal values −3.34, −3.34 and −0.19), Se1 −3.11 (principal values −4.48, −4.48 and −0.38), Se2 −3.80 (principal values −5.25, −5.25 and −0.91). For a shift and a field along c they are +0.81, +0.66, −0.19, −0.38 and −0.91.", "Static permittivity, with the ions free and the cell held: 79.7 in the plane of a and b and 3.71 along c, with a mean of 54.4. Of the 41.4 that the ions add to the mean, 39.6 comes from the vibration at 70 cm⁻¹ (kinetic energy 55% Se, 30% Sb and 12% Bi). The lowest vibration that adds 0.1 or more is at 37 cm⁻¹ (44% Bi, 25% Sb and 24% Te), and adds 1.36. The polar vibrations' mean frequency, weighted by what each adds and taken over inverse squares, is 67 cm⁻¹.", "Optical vibrations at Γ, without the longitudinal shift, in cm⁻¹: 37* (×2), 61*, 70* (×2), 113* (×2), 124* (×2), 138*, 164*, 177*. Those marked * are infrared-active. The lowest one's kinetic energy is 44% Bi, 25% Sb and 24% Te, and the highest one's 56% Sb, 30% Te and 12% Se. With the field that a long polar wave brings, the highest frequency in any direction is 178 cm⁻¹."], "on_the_method": {"caveats": ["In revPBE, whose gaps are usually too narrow, the least direct gap is only 1.17 eV, and spin–orbit coupling is left out, so the index and the figures that follow from it may be far off.", "Its layers, chains or molecules are all but unbound in this functional, so its volume probably depends on where the relaxation stopped."]}}, "run_times": {"this_calculation": ["Our DFT code, revPBE DFPT Γ-point phonons, permittivity and Born charges with their ground state (5 atoms, 128 k-points, 1,372-point k-mesh for the density and further k-points of its own for the field's response): 3.9 min on 4 vCPUs (AMD EPYC)."]}}